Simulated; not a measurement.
{"formula": "BaP", "space_group": "Pbca", "property": "phonon spectrum", "method": {"name": "harmonic phonons by finite displacements in r²SCAN+rVV10", "program": "The DFT code for the forces and phonopy 4.13 for the interpolation, with our own scripts for the force constants and sums", "known_error": "In our tests of r²SCAN on insulators without moments, the highest optical frequency at Γ, without any longitudinal shift, was typically 1.3% from the measured one (91 crystals) and the entropy at 298 K 1.2% (62), with nine in ten within about 6 and 4%, but one soft polar mode was 30% too low."}, "notes": ["The force constants are from frozen waves at 8 distinct wavevectors, on a superlattice that is at least 12 Å across.", "The LO–TO splitting is from Born charges and ε∞ found by perturbation theory with r²SCAN.", "The sums over the modes are given whether or not the crystal survives to each temperature, and leave out anharmonicity and thermal expansion.", "An instability between the calculated wavevectors could be missed, as could a weak one to a uniform strain.", "The Debye temperature is that of a Debye spectrum with the same mean frequency, and can lie far from the usual one, which rests on the sound waves.", "The dispersion's lines are in the reciprocal axes of the conventional cell, and run from Γ up to the wave that doubles the primitive cell. A point with * is interpolated, which is least sure for the lowest branches, and can make a real mode imaginary. At ζ = 0 the longitudinal modes have their shift for that direction.", "Wavevectors q are in the reciprocal axes of the conventional cell."], "caution": "Some of these results are doubtful; see the notes after them.", "structure": {"cell": {"a": 6.008, "b": 8.363, "c": 10.307}, "sites": [["Ba", "8c", 0.1108, 0.1797, 0.1269], ["P", "8c", 0.1113, 0.0319, 0.4177]], "relaxed_in": "r²SCAN+rVV10", "starting_structure": "a calculated one from the Alexandria database"}, "values": {"has_imaginary_modes": null, "highest_frequency_cm-1": 434, "optical_frequencies_at_gamma_cm-1": [10, 41, 51, 58, 61, 73, 75, 76, 77, 79, 82, 86, 87, 89, 91, 93, 96, 97, 105, 107, 120, 153, 156, 157, 160, 167, 168, 171, 177, 177, 178, 180, 183, 184, 187, 187, 188, 192, 199, 204, 215, 431, 432, 434, 434], "frequencies_at_zone_boundary_cm-1": {"q = (0, 0, 1/2)": [15, 15, 32, 32, 51, 51, 57, 57, 67, 67, 75, 75, 82, 82, 87, 87, 92, 92, 92, 92, 98, 98, 112, 112, 156, 156, 158, 158, 170, 170, 172, 172, 181, 181, 183, 183, 187, 187, 188, 188, 208, 208, 215, 215, 433, 433, 433, 433], "q = (0, 1/2, 0)": [24, 24, 35, 35, 55, 55, 64, 64, 70, 70, 71, 71, 74, 74, 83, 83, 93, 93, 96, 96, 102, 102, 104, 104, 156, 156, 161, 161, 173, 173, 176, 176, 179, 179, 180, 180, 187, 187, 191, 191, 198, 198, 226, 226, 432, 432, 434, 434], "q = (0, 1/2, 1/2)": [42, 42, 42, 42, 53, 53, 53, 53, 64, 64, 64, 64, 83, 83, 83, 83, 94, 94, 94, 94, 103, 103, 103, 103, 158, 158, 158, 158, 174, 174, 174, 174, 180, 180, 180, 180, 188, 188, 188, 188, 214, 214, 214, 214, 433, 433, 433, 433], "q = (1/2, 0, 0)": [47, 47, 55, 55, 61, 61, 64, 64, 72, 72, 76, 76, 83, 83, 87, 87, 91, 91, 95, 95, 98, 98, 120, 120, 157, 157, 161, 161, 173, 173, 177, 177, 178, 178, 185, 185, 188, 188, 194, 194, 195, 195, 201, 201, 432, 432, 432, 432], "q = (1/2, 1/2, 0)": [51, 51, 51, 51, 61, 61, 61, 61, 70, 70, 70, 70, 80, 80, 80, 80, 96, 96, 96, 96, 113, 113, 113, 113, 157, 157, 157, 157, 172, 172, 172, 172, 180, 180, 180, 180, 189, 189, 189, 189, 203, 203, 203, 203, 432, 432, 432, 432], "q = (1/2, 0, 1/2)": [53, 53, 53, 53, 63, 63, 63, 63, 70, 70, 70, 70, 87, 87, 87, 87, 93, 93, 93, 93, 108, 108, 108, 108, 161, 161, 161, 161, 173, 173, 173, 173, 181, 181, 181, 181, 193, 193, 193, 193, 198, 198, 198, 198, 432, 432, 432, 432], "q = (1/2, 1/2, 1/2)": [55, 55, 55, 55, 58, 58, 58, 58, 65, 65, 65, 65, 86, 86, 86, 86, 88, 88, 88, 88, 117, 117, 117, 117, 158, 158, 158, 158, 172, 172, 172, 172, 179, 179, 179, 179, 189, 189, 189, 189, 202, 202, 202, 202, 432, 432, 432, 432]}, "dispersion_cm-1": {"(ζ, 0, 0)": {"ζ = 0": [0, 0, 0, 10, 41, 51, 58, 61, 73, 76, 77, 77, 79, 82, 86, 87, 89, 91, 93, 96, 97, 105, 107, 120, 156, 157, 160, 166, 167, 171, 177, 177, 178, 180, 183, 184, 187, 187, 188, 192, 199, 204, 215, 221, 431, 432, 434, 434], "ζ = 1/4*": [27, 31, 38, 49, 49, 61, 62, 66, 67, 71, 72, 73, 82, 87, 88, 89, 89, 91, 93, 96, 100, 108, 111, 118, 156, 158, 160, 164, 169, 172, 176, 177, 177, 179, 185, 185, 187, 188, 191, 193, 198, 198, 207, 215, 431, 432, 433, 434], "ζ = 1/2": [47, 47, 55, 55, 61, 61, 64, 64, 72, 72, 76, 76, 83, 83, 87, 87, 91, 91, 95, 95, 98, 98, 120, 120, 157, 157, 161, 161, 173, 173, 177, 177, 178, 178, 185, 185, 188, 188, 194, 194, 195, 195, 201, 201, 432, 432, 432, 432]}, "(0, ζ, 0)": {"ζ = 0": [0, 0, 0, 10, 41, 53, 58, 61, 73, 75, 76, 77, 79, 82, 86, 87, 89, 91, 93, 96, 97, 105, 107, 120, 153, 157, 159, 160, 167, 168, 171, 177, 177, 178, 180, 184, 187, 187, 188, 192, 199, 202, 215, 235, 431, 432, 434, 434], "ζ = 1/4*": [11, 19, 31, 37, 37, 46, 58, 67, 67, 73, 75, 77, 78, 79, 83, 84, 92, 94, 95, 97, 99, 105, 105, 110, 154, 158, 159, 161, 170, 172, 174, 175, 178, 178, 180, 182, 185, 189, 191, 192, 198, 200, 219, 232, 431, 432, 434, 434], "ζ = 1/2": [24, 24, 35, 35, 55, 55, 64, 64, 70, 70, 71, 71, 74, 74, 83, 83, 93, 93, 96, 96, 102, 102, 104, 104, 156, 156, 161, 161, 173, 173, 176, 176, 179, 179, 180, 180, 187, 187, 191, 191, 198, 198, 226, 226, 432, 432, 434, 434]}, "(0, 0, ζ)": {"ζ = 0": [0, 0, 0, 15, 41, 51, 58, 61, 73, 75, 76, 77, 79, 82, 86, 87, 89, 91, 93, 96, 97, 105, 107, 120, 153, 156, 160, 160, 167, 168, 171, 177, 178, 180, 183, 184, 186, 187, 188, 192, 199, 204, 215, 224, 431, 432, 434, 434], "ζ = 1/4*": [9, 15, 18, 31, 40, 52, 55, 61, 66, 74, 77, 78, 82, 82, 86, 87, 90, 92, 93, 95, 97, 102, 106, 118, 154, 157, 159, 159, 169, 169, 171, 175, 179, 181, 183, 183, 186, 187, 187, 191, 202, 208, 214, 221, 432, 432, 434, 434], "ζ = 1/2": [15, 15, 32, 32, 51, 51, 57, 57, 67, 67, 75, 75, 82, 82, 87, 87, 92, 92, 92, 92, 98, 98, 112, 112, 156, 156, 158, 158, 170, 170, 172, 172, 181, 181, 183, 183, 187, 187, 188, 188, 208, 208, 215, 215, 433, 433, 433, 433]}}, "density_of_states": {"bin_width_cm-1": 25, "percent_of_modes": [1, 7, 16, 19, 8, 0, 15, 20, 6, 0, 0, 0, 0, 0, 0, 0, 0, 8]}, "mean_frequency_cm-1": 149, "mean_frequency_by_element_cm-1": {"Ba": 84, "P": 215}, "debye_temperature_of_the_mean_frequency_K": 287, "widest_gap_cm-1": 196, "branch_groups": [{"branches": 24, "range_cm-1": [0, 120], "kinetic_energy_percent": {"Ba": 93}}, {"branches": 20, "range_cm-1": [153, 235], "kinetic_energy_percent": {"P": 91}}, {"branches": 4, "range_cm-1": [431, 434], "kinetic_energy_percent": {"P": 100}}], "zero_point_energy_meV_per_atom": 27.8, "vibrational_free_energy_meV_per_atom": {"50 K": 27, "100 K": 21, "200 K": -3, "298 K": -38, "600 K": -189, "1000 K": -449}, "vibrational_entropy_J_per_K_mol_atoms": {"50 K": 6.2, "100 K": 15.8, "200 K": 29.8, "298 K": 38.9, "600 K": 55.8, "1000 K": 68.4}, "isochoric_heat_capacity_J_per_K_mol_atoms": {"50 K": 10.1, "100 K": 17.5, "200 K": 22.2, "298 K": 23.5, "600 K": 24.6, "1000 K": 24.8}, "isochoric_specific_heat_at_298_K_J_per_g_K": 0.28, "mean_on_site_force_constant_N_per_m": {"Ba": 67, "P": 104}, "rms_displacement_along_one_axis_at_298_K_Å": null, "rms_displacement_along_one_axis_at_0_K_Å": null, "rms_displacement_by_axis_at_298_K_Å": null}, "ground_state": {"method": "r²SCAN+rVV10", "program": "dft", "energy_above_hull_meV_per_atom": 20, "magnetic_order": "none"}, "notes_on_the_results": {"notes": ["The optical frequencies at Γ are without the shift of the longitudinal modes, which takes none above the highest.", "The zone's boundary is listed only where a wave doubles the cell. The softest mode there has 82% of its kinetic energy on Ba and 18% on P, and moves the atoms mostly along b.", "A mode at Γ or on the zone's boundary is too soft, beside the calculation's noise, to be sure of its frequency or that it's real, so the displacements are unsettled and may be far off, and the sums at 50 to 200 K are less sure than the rest.", "The remaining notes are on the crystal's structure and ground state.", "Another structure of this formula, one built by analogy with a form of SrP, in space group P-62m, lies 17 meV per atom below the crystal.", "At its size, the gap in r²SCAN+rVV10 is typically 20 to 40% too narrow, by our tests, and can be under half the real one."]}, "run_times": {"this_property": ["r²SCAN+rVV10 single point, 55 runs: from 12 s (16 atoms, 128 k-points) to 2.1 min (32 atoms, 64 k-points) on 16 vCPUs, summing to 41 min.", "r²SCAN DFPT permittivity and Born charges with their ground state (16 atoms, 54 k-points, further k-points of its own for the field's response): 49 s on 16 vCPUs (AMD EPYC).", "phonopy, phonon spectrum and thermal properties from given force constants (16 atoms): 2 s on 4 vCPUs (AMD EPYC).", "phonopy, phonon density of states from given force constants (16 atoms): 2 s on 4 vCPUs (AMD EPYC).", "phonopy, phonon dispersion from given force constants (16 atoms): 2 s on 4 vCPUs (AMD EPYC).", "Together these used 11 vCPU-hours."]}}